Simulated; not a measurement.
{"formula": "BaMgF4", "space_group": "Cmc2_1", "property": "the elastic constants, and the bulk, shear and Young's moduli", "method": {"name": "small strains, starting from the crystal as relaxed in r²SCAN", "program": "our DFT code", "run_in": "r²SCAN", "as_run": ["Our DFT code strained the relaxed crystal, in r²SCAN."], "by_quantity": ["bulk modulus: r²SCAN, Hill's mean"], "in_general": "The cell is strained slightly along each independent direction, its atoms are relaxed, and the elastic constants are read from the stresses, in the ground state's own method and magnetic order. The moduli are Hill's means for a dense polycrystal at 0 K. They say how a perfect crystal gives at first, and nothing of when it yields or breaks. Our DFT code, VASP or ABINIT gives the forces and stresses, and our own scripts fit the constants to them. Outside our DFT code they also relax the atoms, and they correct VASP's stress for its cutoff."}, "notes": ["Our DFT code strained the relaxed crystal, in r²SCAN."], "values": {"bulk_modulus_in_GPa": 61, "shear_modulus_in_GPa": 34, "Young's_modulus_in_GPa": 86}, "structure": {"cell": {"a": 4.124, "b": 14.477, "c": 5.819}, "sites": [["Ba", "4a", 0, 0.148, 0], ["Mg", "4a", 0, 0.4141, 0.0366], ["F", "4a", 0, 0.079, 0.5453], ["F", "4a", 0, 0.3039, 0.2337], ["F", "4a", 0, 0.333, 0.772], ["F", "4a", 0, 0.4753, 0.3462]], "relaxed_in": "r²SCAN", "starting_structure": "a measured one from the Crystallography Open Database"}, "notes_on_the_results": {"notes": ["Elastic constants in GPa (atoms relaxed under strains of about 1%, x along a and y in the plane of a and b): C₁₁ = 142, C₁₂ = 34.9, C₁₃ = 66.7, C₂₂ = 81.1, C₂₃ = 27.0, C₃₃ = 102, C₄₄ = 25.0, C₅₅ = 56.1, C₆₆ = 32.9.", "A polycrystal, by Hill's mean: bulk modulus 61.0 GPa, shear modulus 34.0 GPa, Young's modulus 86.1 GPa, Poisson's ratio 0.26."]}, "run_times": {"this_calculation": ["Our DFT code, r²SCAN relaxation in a fixed cell for the elastic constants, 7 runs (12 atoms, 135 k-points): from 6 s (1 step) to 17 s (4 steps) on 16 vCPUs (AMD EPYC), summing to 80 s."]}}